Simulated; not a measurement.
{"formula": "Nb4FeSi", "space_group": "P4/mcc", "property": "electron–phonon coupling and superconductivity", "method": {"name": "An attempt at harmonic phonons and their coupling to the electrons by linear response in r²SCAN, without spin–orbit coupling", "program": "dft", "known_error": "In our tests, several metals that have been made had an imaginary phonon in PBEsol, and of the 48 that didn't, three had one in r²SCAN."}, "notes": ["The run wasn't on the structure given, but on the one to which it relaxes again in r²SCAN without moments.", "The remaining notes are on the crystal's structure and ground state.", "A real form can lie above another if it is made at high pressure or temperature. DFT can also misrank two forms, as r²SCAN puts rutile above anatase, and hcp Co above bcc.", "r²SCAN puts the magnetic metals Cr, Fe and Co too low in energy beside many of their compounds, so one that has been made can seem unstable, most of all where that element is among its competing phases.", "r²SCAN can give a metal moments that are too large, or that the real one lacks, and can choose the wrong order."], "values": {"electron_phonon_coupling_lambda": null, "superconducting_temperature_K": null}, "structure": {"cell": {"a": 6.244, "c": 4.981}, "sites": [["Nb", "8m", 0.1557, 0.3354, 0], ["Fe", "2a", 0, 0, 0.25], ["Si", "2c", 0.5, 0.5, 0.25]], "relaxed_in": "r²SCAN", "starting_structure": "a calculated one from the Materials Project"}, "ground_state": {"method": "r²SCAN", "program": "dft", "energy_above_hull_meV_per_atom": 79, "magnetic_order": "antiferromagnetic"}, "notes_on_the_results": {"notes": ["No value is given. The ground state has moments, which a run in PBEsol didn't keep, and this calculation is of the crystal without them.", "In r²SCAN it has an imaginary harmonic phonon, of 12.0i meV at Γ. The crystal may distort, or be held by its atoms' own motion, or the functional may be wrong. Over the two modes of that frequency, Fe has 85% of the atoms' mean square displacement and Nb 12%. That displacement is 88% in the plane of a and b and 12% along c. Of the mean square motion between Fe and its nearest neighbours (Nb and Fe), 18% is along the bonds and the rest across them.", "The remaining notes are on the crystal's structure and ground state.", "Another structure of this formula, one from Alexandria in space group I422, lies 61 meV per atom below the crystal."]}, "run_times": {"this_property": ["r²SCAN single point, 2 runs (12 atoms): 4 s (48 k-points) and 14 s (448 k-points) on 4 vCPUs (AMD EPYC).", "r²SCAN relaxation (12 atoms, 180 k-points, 7 steps): 10 s on 16 vCPUs (AMD EPYC).", "r²SCAN DFPT electron–phonon coupling with its ground state, Boltzmann resistivity and Eliashberg equations, stopped early after an imaginary phonon (12 atoms, 216 k-points, 8-point q-mesh): 2.2 min on 60 vCPUs (Intel Xeon).", "Together these used 2.3 vCPU-hours."]}}